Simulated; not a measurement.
{"formula": "CsRbAgP", "space_group": "Ama2", "property": "Bader charges", "method": {"name": "r²SCAN+rVV10, with Bader's analysis of the density", "program": "our DFT code", "known_error": "In our tests on over 100 crystals, our DFT code's and VASP's mean charges of an element differed by 0.01 e in the median, and by about 0.3 e at most, in perchlorates, where our DFT code's match a calculation with all the electrons."}, "notes": ["A Bader charge is not an oxidation state: in a salt it's usually smaller, and in an alloy it also counts how the atoms share the space.", "Our own script averages the atoms' charges, and gives any maximum of the density on a bond between two like atoms of a non-metal or metalloid to those atoms.", "The remaining notes are on the crystal's structure and ground state.", "The gap in r²SCAN+rVV10 is typically 20 to 30% too narrow, by our tests."], "structure": {"cell": {"a": 6.175, "b": 7.91, "c": 10.572}, "sites": [["Cs", "4b", 0.25, 0.1419, 0], ["Rb", "4b", 0.25, 0.1425, 0.3406], ["Ag", "4a", 0, 0, 0.6726], ["P", "4b", 0.25, 0.2391, 0.6672]], "relaxed_in": "r²SCAN+rVV10", "starting_structure": "a calculated one from the Open Quantum Materials Database"}, "values": {"mean_charges_e": {"Cs": 0.68, "Rb": 0.74, "Ag": -0.2, "P": -1.22}, "mean_basin_volumes_Å3": {"Cs": 36.1, "Rb": 29.1, "Ag": 28.5, "P": 35.4}}, "ground_state": {"method": "r²SCAN+rVV10", "program": "our DFT code", "energy_above_hull_meV_per_atom": 9, "magnetic_order": "none"}, "run_times": {"this_property": ["Our DFT code, r²SCAN+rVV10 single point with Bader charges (8 atoms, 144 k-points): 43 s on 4 vCPUs (Intel Xeon)."]}}